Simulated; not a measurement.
{"formula": "VRu2Ir", "space_group": "P1", "property": "Mössbauer parameters", "of": {"nucleus": "99Ru"}, "method": {"name": "r²SCAN", "program": "dft", "known_error": "In our tests its isomer shifts missed 11 measured ones by 0.06 mm/s on average, of a range of 1.9."}, "notes": ["The parameters are for atoms at rest. Velocities are for the γ ray of 89.4 keV. The coupling is eQVzz, for the excited level's tabulated quadrupole moment Q of +231 mb (Stone, IAEA, INDC(NDS)-0833, 2021). A site's number counts its element's sites in the structure's order.", "The isomer shift is against Ru metal, from the density at the nucleus by a straight line that is fitted to the measured shifts of 11 sites. Four of those are complex ions, which we calculated in salts of our own choice. We haven't compared this nucleus's calculated couplings with measured ones.", "Spin–orbit coupling is left out, which can move the gradients at and beside Ir. In our tests it moved some heavy elements' by next to nothing, and Bi's in Bi₂Se₃ by over half."], "values": {"sites": {"Ru1": {"isomer_shift_mm_per_s": 0.04, "quadrupole_coupling_mm_per_s": 0.23, "Vzz_1e21_V_per_m2": 2.97, "asymmetry": 0.56, "Vzz_axis": "at 60° to its shortest bond (to V)"}, "Ru2": {"isomer_shift_mm_per_s": -0.01, "quadrupole_coupling_mm_per_s": 0.14, "Vzz_1e21_V_per_m2": 1.77, "asymmetry": 0.35, "Vzz_axis": "at 57° to its shortest bond (to V)"}, "Ru3": {"isomer_shift_mm_per_s": 0.0, "quadrupole_coupling_mm_per_s": 0.15, "Vzz_1e21_V_per_m2": 1.9, "asymmetry": 0.69, "Vzz_axis": "at 61° to its shortest bond (to V)"}, "Ru4": {"isomer_shift_mm_per_s": 0.0, "quadrupole_coupling_mm_per_s": 0.13, "Vzz_1e21_V_per_m2": 1.63, "asymmetry": 0.2, "Vzz_axis": "at 71° to its shortest bond (to V)"}}, "mean_isomer_shift_mm_per_s": 0.01}, "structure": {"cell": {"a": 4.647, "b": 5.075, "c": 5.089, "alpha": 64.71, "beta": 89.89, "gamma": 89.85}, "sites": [["V", "1a", 0, 0, 0], ["V", "1a", 0.3463, 0.2647, 0.2656], ["Ru", "1a", 0.0117, 0.5094, 0.5032], ["Ru", "1a", 0.4985, 0.7584, 0.2608], ["Ru", "1a", 0.8539, 0.0089, 0.5052], ["Ru", "1a", 0.8545, 0.5055, 0.008], ["Ir", "1a", 0.3413, 0.7587, 0.7602], ["Ir", "1a", 0.4987, 0.2569, 0.7635]], "relaxed_in": "r²SCAN", "starting_structure": "a calculated one from the Alexandria database"}, "ground_state": {"method": "r²SCAN", "program": "dft", "energy_above_hull_meV_per_atom": 31, "magnetic_order": "none"}, "notes_on_the_results": {"notes": ["By Löwdin's projections, Ru1's d orbitals hold 7.24 electrons, and dxy + dx²−y² − (dxz + dyz)/2 − dz² is +0.10, with z along the axis of Vzz; Ru2's d orbitals hold 7.29 electrons, and dxy + dx²−y² − (dxz + dyz)/2 − dz² is 0.00, with z along the axis of Vzz; Ru3's d orbitals hold 7.29 electrons, and dxy + dx²−y² − (dxz + dyz)/2 − dz² is +0.04, with z along the axis of Vzz. These counts move charge from anions to cations, so they compare only between sites with like neighbours, and to about 0.03 electron. A positive imbalance makes Vzz more positive, but uneven p orbitals, which aren't counted, often outweigh it.", "The remaining notes are on the crystal's structure and ground state.", "Another structure of this formula, one from OQMD in space group P1 too but with its atoms arranged differently, lies 25 meV per atom below the crystal."]}, "run_times": {"this_property": ["r²SCAN single point with electric field gradients, 2 runs (8 atoms): 2.9 min (1,820 k-points) and 5.2 min (3,744 k-points) on 16 vCPUs (Intel Xeon).", "r²SCAN single point (8 atoms, 810 k-points): 86 s on 16 vCPUs (Intel Xeon).", "Together these used 2.5 vCPU-hours."]}}